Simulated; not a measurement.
{"formula": "Sn2SeS", "space_group": "Pmn2_1", "property": "refractive index and optical absorption", "method": {"name": "r²SCAN+rVV10 by independent particles, moved to HSE06's gap, without excitons, local fields, phonons or spin–orbit coupling", "program": "dft", "known_error": "In our tests on 54 crystals with direct gaps over 1.2 eV, it missed the refractive index measured below the gap by 3% on average, while Abbe numbers were about a quarter too high, and absorption near the edge was often only half the measured."}, "notes": ["Local fields would lower the index and the absorption most for light polarised perpendicular to its layers. In our tests on four layered semiconductors, that index less the one within the layers was 0.2 to 0.6 too high, so a large birefringence may be half the real one, and a small one many times too small or of the wrong sign.", "The onsets share the error of HSE06's gap. In our tests on 150 semiconductors to which it gave 1 to 4 eV, HSE06 missed the measured gap by 0.3 eV on average, and was up to about 1 eV too narrow in ionic ones.", "Coordinates of k are in the reciprocal axes of the conventional cell."], "caution": "The crystal's structure or ground state is in some doubt; see the notes after the results.", "structure": {"cell": {"a": 4.038, "b": 11.342, "c": 4.524}, "sites": [["Sn", "2a", 0, 0.1278, 0], ["Sn", "2a", 0, 0.6364, 0.2549], ["Se", "2a", 0, 0.3952, 0.349], ["S", "2a", 0, 0.9019, 0.8756]], "relaxed_in": "r²SCAN+rVV10", "starting_structure": "a calculated one from the Open Quantum Materials Database"}, "values": {"refractive_index_at_long_wavelengths": 3.67, "electronic_permittivity": 13.5, "refractive_index_at_589_nm": 5.02, "refractive_index_at_589_nm_by_polarisation": {"along a": 5.1, "along b": 5.52, "along c": 4.4}, "birefringence_at_long_wavelengths": 0.195, "birefringence_at_589_nm": 1.121, "abbe_number": null, "onset_of_direct_absorption_at_1_per_μm_eV": 1.49, "onset_above_band_gap_eV": 0.45, "onset_of_direct_absorption_at_10_per_μm_eV": 1.96, "direct_absorption_at_589_nm_per_μm": 20, "efficiency_of_an_ideal_solar_cell_0.5_μm_thick_by_direct_absorption_percent": 20.4}, "ground_state": {"method": "r²SCAN+rVV10", "program": "dft", "energy_above_hull_meV_per_atom": 5, "magnetic_order": "none"}, "notes_on_the_results": {"notes": ["Every transition is moved up by 0.20 eV, which makes the least direct gap 1.39 eV, as in HSE06. The band gap in HSE06 is 1.04 eV, and without phonons nothing is absorbed between the two.", "The transition across r²SCAN+rVV10's least direct gap, at a point near k = (0.31, 0, 0), is allowed: its Kane energy 2|p|²/m is 2.39 eV, as a mean over polarisations (7.2 along a, 0.00 along b and 0.01 along c).", "Some polarisation reaches 1 per μm at 1.40 eV, and at 1.62 eV all of them do, a spread of 0.22 eV. By axis, it is first reached at 1.40 eV along a, 1.62 eV along b and 1.57 eV along c.", "Up to 8 eV, the mean ε₂, smoothed, has peaks of 21 at 2.8 eV and 18 at 4.1 eV.", "Light of 589 nm lies above the direct gap, so the index there is the real part of a complex one, which we haven't tested and which can change fast with the wavelength. The mean index doesn't rise from 656 nm to 486, where it is 4.66 and 4.56, so it has no Abbe number.", "Sunlight (AM1.5G) offers 46.3 mA/cm² above the band gap of 1.04 eV, of which a film 500 nm thick on a mirror, with no reflection at its front, absorbs 30.2 by direct transitions. With only the radiative loss of a perfect absorber with that gap, a film's efficiency would be 20.4%. With so indirect a gap a real film also absorbs with a phonon's help, as silicon does, and could be far more efficient.", "The remaining notes are on the crystal's structure and ground state.", "At its size, the gap in r²SCAN+rVV10 is typically 20 to 40% too narrow, by our tests, and can be under half the real one."]}, "run_times": {"this_property": ["HSE06 single point with band energies (8 atoms, 72 k-points, bands at 9 k-points): 50 s on 16 vCPUs (AMD EPYC).", "r²SCAN+rVV10 single point with independent-particle optics, 2 runs (8 atoms, 80 k-points): 23 s (1 k-point for the optics, 13 empty bands) and 3.4 min (38 empty bands) on 4 vCPUs (AMD EPYC).", "Together these used 28 vCPU-minutes."]}}